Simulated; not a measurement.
{"formula": "Au2TeS", "space_group": "Cm", "property": "Seebeck coefficient against doping and temperature", "of": {"carriers": "holes"}, "method": {"name": "Boltzmann equation at a constant relaxation time, on r²SCAN's bands with spin–orbit coupling and without rVV10", "program": "The DFT code and BoltzTraP2 26.3.1", "known_error": "In our tests on six undoped semimetals at 300 K, it had the wrong sign in four, and missed the measured coefficients by 9 to 177 μV/K. In later tests with the DFT code on ScAs and WSi₂, whose bands overlap by over 1 eV, it had the right signs, and missed their small coefficients by up to 7 μV/K. Our only test on a doped crystal whose bands overlap by over 0.1 eV in r²SCAN was Cu₃SbSe₄, which is really a semiconductor, and there it missed measured coefficients by up to 340 μV/K."}, "notes": ["BoltzTraP2 interpolated the bands from 643 k-points that symmetry leaves distinct, and misses further points near the edges by about 3 meV.", "Each mass is that of one parabolic band with as many holes and the same conductivity or Seebeck coefficient. Those are of the holes alone, and count the undoped crystal's own among them.", "The values without an axis are for grains of all orientations side by side. In so low a symmetry the axes are the conductivity's principal ones, which are found anew at each doping and temperature.", "While one sign of carrier conducts, the coefficient depends on how the relaxation time changes with energy, and not on its length. The second set of values has scattering in proportion to the density of states, which in doped crystals missed measurements by more, nearly always falling short, and sometimes had the wrong sign. Among undoped semimetals it had the measured sign in CoSi, NbP, NbAs, TaAs and ScAs, but on r²SCAN's bands not in Fe₂VAl.", "Doping only moves the Fermi level in the static crystal's bands, which is crude at 10²¹ per cm³. Phonon drag and polarons are left out, and whether the crystal can be so doped or so heated isn't calculated."], "caution": "Some of these results are doubtful; see the notes after them.", "structure": {"cell": {"a": 8.349, "b": 3.752, "c": 6.425, "beta": 106.37}, "sites": [["Au", "2a", 0, 0, 0], ["Au", "2a", 0.5007, 0, 0.5346], ["Te", "2a", 0.6725, 0, 0.2565], ["S", "2a", 0.3514, 0, 0.7906]], "relaxed_in": "r²SCAN+rVV10", "starting_structure": "a calculated one from the Open Quantum Materials Database"}, "values": {"net_doping_per_cm3": [1e+18, 1e+19, 1e+20, 1e+21], "seebeck_coefficient_microvolt_per_K": {"300 K": [-5, -4, 7, 34], "600 K": [-12, -11, 5, 57], "900 K": [-18, -16, -2, 67]}, "seebeck_coefficient_with_scattering_by_density_of_states_microvolt_per_K": {"300 K": [-41, -39, -21, 21], "600 K": [-58, -57, -48, 26], "900 K": [-57, -57, -52, 15]}, "seebeck_coefficient_by_axis_microvolt_per_K": {"best conducting": {"300 K": [-7, -6, 6, 35], "600 K": [-13, -12, 5, 57], "900 K": [-18, -17, -1, 64]}, "second": {"300 K": [-17, -15, -3, 36], "600 K": [-26, -25, -10, 61], "900 K": [-31, -30, -15, 73]}, "third": {"300 K": [47, 47, 42, 25], "600 K": [49, 50, 54, 44], "900 K": [36, 37, 45, 55]}}, "conductivity_over_relaxation_time_1e18_per_ohm_m_s": {"300 K": [24, 24, 24, 50], "600 K": [28, 28, 28, 51], "900 K": [35, 35, 34, 52]}, "conductivity_over_relaxation_time_by_axis_1e18_per_ohm_m_s": {"best conducting": {"300 K": [33, 33, 33, 73], "600 K": [40, 40, 39, 73], "900 K": [48, 48, 48, 73]}, "second": {"300 K": [30, 30, 29, 57], "600 K": [37, 36, 35, 59], "900 K": [45, 45, 44, 62]}, "third": {"300 K": [7.7, 7.9, 9.1, 20], "600 K": [9.1, 9.2, 10, 20], "900 K": [11, 11, 12, 20]}}, "undoped_seebeck_coefficient_microvolt_per_K": {"300 K": -5, "600 K": -12, "900 K": -18}, "undoped_seebeck_coefficient_with_scattering_by_density_of_states_microvolt_per_K": {"300 K": -41, "600 K": -58, "900 K": -57}, "undoped_seebeck_coefficient_by_axis_microvolt_per_K": {"best conducting": {"300 K": -8, "600 K": -13, "900 K": -18}, "second": {"300 K": -17, "600 K": -27, "900 K": -31}, "third": {"300 K": 47, "600 K": 49, "900 K": 36}}, "undoped_conductivity_over_relaxation_time_1e18_per_ohm_m_s": {"300 K": 24, "600 K": 28, "900 K": 35}, "undoped_conductivity_over_relaxation_time_by_axis_1e18_per_ohm_m_s": {"best conducting": {"300 K": 33, "600 K": 40, "900 K": 48}, "second": {"300 K": 30, "600 K": 37, "900 K": 45}, "third": {"300 K": 7.7, "600 K": 9.1, "900 K": 11}}, "undoped_carriers_of_each_sign_per_cm3": {"300 K": 1.4e+20, "600 K": 1.8e+20, "900 K": 2.3e+20}, "fermi_level_below_the_valence_band_top_eV": {"300 K": [0.08, 0.08, 0.11, 0.29], "600 K": [0.07, 0.08, 0.1, 0.29], "900 K": [0.06, 0.06, 0.09, 0.27]}, "conductivity_mass_in_electron_masses": {"300 K": [0.51, 0.51, 0.52, 0.57], "600 K": [0.53, 0.53, 0.53, 0.58], "900 K": [0.55, 0.55, 0.56, 0.61]}, "seebeck_mass_in_electron_masses": {"300 K": [1.2, 1.2, 1.2, 1.2], "600 K": [1.2, 1.2, 1.2, 1.2], "900 K": [1.2, 1.2, 1.2, 1.1]}, "highest_power_factor_over_relaxation_time_1e10_W_per_m_K2_s": {"300 K": 5.8, "600 K": 16, "900 K": 23}, "doping_at_that_power_factor_per_cm3": {"300 K": 1e+21, "600 K": 1e+21, "900 K": 1e+21}, "seebeck_coefficient_at_that_power_factor_microvolt_per_K": {"300 K": 34, "600 K": 57, "900 K": 67}, "overlap_of_these_bands_eV": 0.26}, "ground_state": {"method": "r²SCAN+rVV10", "program": "dft", "energy_above_hull_meV_per_atom": 25, "magnetic_order": "none"}, "notes_on_the_results": {"notes": ["The undoped crystal's own electrons and holes change the coefficient by 10 μV/K or more up to 10²⁰ per cm³ at 300 K, up to 10²¹ at 600 K and up to 10²¹ at 900 K, and the second set's often at heavier doping and lower temperature too. Those values, of which some even have their sign reversed, hang on the overlap, and on giving electrons and holes the same relaxation time. r²SCAN can close a real gap. HSE06 gives these bands no gap.", "The bands have an overlap of 0.26 eV, against an overlap of 0.19 eV without spin–orbit coupling. A narrow gap or an overlap can change much with the method, and these results with it.", "Within 0.3 eV of their top, the valence bands have maxima at a point near k = (0.78, 0.02, −0.33) (2 valleys, in one spin–orbit branch), at a point near k = (0, 0.06, 0.43) (one valley, in one spin–orbit branch, 0.03 eV lower) and at a point near k = (0.78, 0, −0.33) (2 valleys, in one spin–orbit branch, 0.07 eV lower). Here k is in the reciprocal axes of the conventional cell. Valleys with a barrier of under 15 meV between them count as one. Where the coupling parts the spins, a valley that is named for a point may lie beside it.", "If the real crystal has a gap, even HSE06 may leave it too narrow or closed, since the structure was relaxed without one, which can move the bonds that set it.", "The undoped values hang on the overlap, and the coefficient above all on the assumption that electrons and holes have the same relaxation time.", "The highest power factor is sought among the dopings of 10¹⁷ to 10²¹ per cm³ that give the coefficient the carriers' own sign, and leave the Fermi level within 0.5 eV of the overlap. At 300, 600 and 900 K it is still rising at one of those limits. At 300, 600 and 900 K its coefficient is under 100 μV/K in size, so the carriers' own conduction of heat would leave a poor thermoelectric.", "The remaining notes are on the crystal's structure and ground state.", "The ground state's bands, in r²SCAN+rVV10, touch or overlap only slightly, and that functional can close a real gap."]}, "run_times": {"this_property": ["r²SCAN single point (4 atoms, 98 k-points): 7 s on 4 vCPUs (AMD EPYC).", "r²SCAN single point (4 atoms, 2,400 k-points): 18 s on 16 vCPUs (AMD EPYC).", "r²SCAN single point with band energies, 2 runs (4 atoms, 480 k-points): 10 s (bands at 614 k-points) and 16 s (bands at 2,054 k-points) on 16 vCPUs (AMD EPYC).", "r²SCAN single point with band energies, 2 runs (4 atoms, 480 k-points): 13 s (bands at 26 k-points) and 13 s (bands at 11 k-points) on 4 vCPUs (AMD EPYC).", "r²SCAN+SOC single point with band energies, 3 runs (4 atoms, 576 k-points): from 22 s (bands at 113 k-points) to 35 s (bands at 303 k-points) on 16 vCPUs (AMD EPYC), summing to 91 s.", "BoltzTraP2, band interpolation and Boltzmann transport (4 atoms, 8 bands, 643 irreducible k-points): 11 s on 4 vCPUs (AMD EPYC).", "BoltzTraP2, band interpolation and search for valleys (4 atoms, 8 bands, 643 irreducible k-points): 8 s on 4 vCPUs (AMD EPYC).", "Together these used 39 vCPU-minutes."]}}